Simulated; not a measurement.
{"material": "amorphous SiO₂/largely crystalline HfO₂ with an oxide layer of Al, at 10.9×10¹⁴ cations/cm²", "family": "thinner and thicker dipole layers between amorphous silica and largely crystalline hafnia", "design": {"dopant": "Al", "codopant": null, "share": 50, "cations": 12}, "added_cations_1e14_per_cm2": {"Al": 10.88}, "method": "Learned potentials made this structure. NEP89 quenched the two films, and PET-MAD relaxed them, and then, with every mass set to 25 u, melted the middle of the stack at 5000 K, held it at 3200 K for 4.5 ps, cooled it to 1400 K in 9 ps and then to 100 K, and relaxed it. r²SCAN at 500 eV (PAW, Γ point, dipole correction) then relaxed it for up to 12 steps, towards 0.12 eV/Å. Atoms tagged 0 stayed where the potentials put them, and those tagged 2 moved as one body. The undoped stacks' and crystalline oxides' values were calculated beforehand in the DFT code, with the same PAW files. A threshold shift is the vacuum step of a blank, which is the same stack with a layer of HfO₂, less this stack's. The blank's layer has as many cations as this one. What HSE06 adds to the blank is taken from a blank with eight. No cell was tested for whether bonds still join the silica to the hafnia.", "check_against_measurements": "At this dose the method failed its check. With La, Al and Y, mean shifts from the blank were 0.37 V off, where predicting no shift gives 0.29, though the three came out in the measured order. From the stack with no layer, which wasn't the check's zero, they were 0.20 V off. The measured values were interpolated or scaled from other doses, and the other elements and quantities are unchecked at this one. Measured with Al alone, in other stacks: +40 mV for each 10¹⁴/cm² (Suarez-Segovia et al., IEEE Electron Device Letters), and +0.12 V for 0.56 nm of its oxide (Zheng et al., IEEE Transactions on Electron Devices, 2022).", "limits": "There is no silicon channel, gate metal or fixed charge, and the layer was put at the interface by hand. The potentials have no explicit long-range electrostatics. PET-MAD's energies favour large dipoles more than r²SCAN's do, so it probably exaggerates differences between layers. The slab's free faces can set its gap. The melt's height is fixed by an assumed volume for each oxide, which the added thickness mostly repeats.", "note": "This is one small glass. Its step scatters from glass to glass by 0.6 to 1.2 V, depending on the layer, so only the mean of many is a prediction. A state's shares are as the DFT code divides it among the atoms, and another division would give other shares.", "zero_of_the_shifts": "The blank only adds HfO₂ to HfO₂, which should shift nothing, yet its vacuum step lies 0.41 ± 0.05 V from that of the stack with no layer, for an unknown cause. So the zero of these shifts is unsure by about that much, and those from the blank were mostly more negative than the measured ones.", "threshold_shift_of_all_cells_V": {"mean": 0.295, "standard_error": 0.088, "cells": 125, "mean_from_the_stack_with_no_layer": 0.718}, "r2SCAN": {"vacuum_step_hafnia_less_silica_eV": -2.019, "slab_gap_eV": 4.008, "highest_filled_state_shares": {"Si": 0.0, "O": 0.95, "Hf": 0.0, "Al": 0.04}, "lowest_empty_state_shares": {"Si": 0.0, "O": 0.4, "Hf": 0.6, "Al": 0.0}, "threshold_shift_V": -0.208, "largest_force_left_eV_per_angstrom": 0.075, "dopants": {"Al": {"effective_coordination_number": 4.07, "oxygen_bond_angstrom": 1.783, "share_of_its_oxygens_on_Si": 0.52, "share_of_its_oxygens_on_Hf": 0.28}}, "Si_O_Si_bridges": 40, "oxygens_on_one_Si": 16, "O_O_bonds": 0}, "structure_from_the_learned_potentials": {"cell_angstrom": [10.5, 10.5, 30.0], "elements": "Si O O O O O O Si O Si O O Si O Si Si O O O O O O O Si O Si Si Si O Si O O Si O Si O O O Si Si O O O O O O Si Si O O O O O O Si Si O O O O O Si Si O O O O Si O Si O Si O Hf Hf O Hf Hf Hf O O Hf Hf O O Hf Hf O Hf O O O O O O O Hf O Hf Hf O O O Hf O O O O O O Hf O O Hf O O O Hf O O O Hf O O O Hf O Hf O O O O O O O Hf Hf O Hf Hf O O O O Al O Al O O O Al O O O Al O O Al Al O O O O O O Al O Al Al Al Al Al O O", "tags": "000101010101000101100110101010011100000101101001111000110010110010111110122221212221221211212122211112212211221111111222222112211121212112212111111111111111111111111111111111", "positions_angstrom": [[4.192, 7.309, 6.458], [10.113, 2.678, 7.134], [5.676, 0.878, 5.336], [4.53, 4.759, 12.202], [7.445, 2.252, 6.841], [1.724, 10.299, 16.114], [2.158, 2.069, 6.612], [5.556, 9.919, 16.075], [2.629, 6.923, 6.23], [1.538, 0.677, 12.48], [1.363, 6.406, 8.558], [2.483, 5.166, 10.616], [7.486, 5.762, 8.792], [6.693, 7.176, 8.679], [5.198, 10.013, 6.155], [8.242, 0.316, 9.926], [8.448, 8.192, 6.591], [7.916, 5.613, 10.361], [1.025, 9.723, 11.912], [10.499, 6.681, 6.19], [5.989, 3.708, 5.468], [4.068, 3.143, 10.209], [10.432, 5.104, 10.394], [3.377, 1.341, 7.408], [7.024, 0.143, 16.604], [1.363, 6.176, 6.93], [6.868, 7.374, 15.854], [5.959, 2.256, 6.218], [5.607, 9.87, 12.631], [1.162, 3.162, 7.294], [6.44, 9.789, 7.176], [9.145, 5.821, 12.703], [1.295, 4.998, 9.555], [9.308, 10.461, 11.046], [8.837, 1.728, 7.438], [5.156, 6.067, 6.098], [8.263, 9.516, 8.994], [6.666, 4.734, 7.838], [5.213, 7.354, 9.296], [10.046, 2.119, 14.498], [4.788, 8.552, 5.552], [4.261, 0.634, 11.023], [4.857, 5.877, 9.914], [4.737, 2.256, 7.318], [6.722, 0.42, 10.449], [1.644, 3.34, 8.849], [6.424, 5.077, 6.244], [5.505, 10.039, 11.047], [7.511, 7.996, 17.257], [8.114, 4.888, 15.946], [2.822, 0.483, 13.415], [8.926, 6.031, 8.108], [8.643, 1.626, 9.046], [3.774, 10.405, 6.824], [5.277, 3.994, 13.378], [9.329, 6.093, 11.132], [4.245, 7.67, 8.055], [7.83, 5.786, 5.743], [5.194, 8.629, 10.299], [1.404, 4.589, 6.607], [9.285, 8.96, 13.106], [9.997, 9.134, 11.708], [8.938, 6.659, 6.598], [8.978, 0.225, 6.826], [9.827, 7.678, 10.92], [2.813, 1.052, 8.905], [8.006, 7.014, 14.748], [3.247, 1.717, 10.317], [1.955, 1.722, 11.281], [4.018, 4.71, 10.686], [6.015, 8.611, 15.246], [8.029, 9.513, 7.384], [5.749, 7.189, 19.453], [9.578, 1.464, 24.238], [4.331, 9.298, 23.137], [0.832, 7.858, 24.661], [6.08, 1.462, 24.238], [0.718, 2.996, 19.449], [9.578, 6.714, 24.237], [4.256, 9.646, 20.952], [2.58, 8.181, 22.844], [7.828, 9.3, 23.14], [2.58, 6.71, 24.234], [4.423, 4.622, 20.908], [0.826, 5.418, 24.603], [0.83, 4.047, 23.135], [9.584, 5.728, 20.561], [7.824, 5.42, 24.61], [2.435, 0.406, 20.531], [1.999, 1.686, 18.447], [7.831, 2.612, 24.664], [5.974, 2.229, 18.959], [6.08, 2.933, 22.848], [0.908, 6.68, 20.81], [7.831, 7.862, 24.664], [4.329, 7.859, 24.663], [7.828, 4.05, 23.138], [0.539, 7.469, 14.968], [7.676, 8.203, 19.52], [5.871, 0.738, 20.509], [8.017, 9.418, 21.072], [2.58, 2.93, 22.843], [4.328, 2.609, 24.662], [4.357, 8.672, 19.07], [7.825, 0.171, 24.612], [9.568, 0.211, 22.653], [9.654, 1.762, 19.087], [7.78, 6.702, 20.894], [0.832, 2.609, 24.662], [2.575, 0.206, 22.652], [2.576, 5.464, 20.548], [3.985, 1.674, 20.282], [2.981, 7.106, 19.453], [3.951, 2.813, 18.444], [0.861, 4.258, 21.052], [0.67, 9.508, 20.882], [9.526, 9.252, 15.843], [0.83, 9.297, 23.136], [9.578, 8.185, 22.849], [6.075, 0.21, 22.652], [0.826, 0.168, 24.605], [4.33, 4.048, 23.135], [2.576, 5.456, 22.651], [0.827, 1.571, 20.889], [4.726, 4.387, 17.454], [6.08, 6.711, 24.237], [6.074, 5.459, 22.651], [6.239, 5.459, 20.423], [7.747, 1.487, 20.702], [2.491, 4.113, 19.056], [4.33, 0.168, 24.608], [9.66, 4.302, 19.138], [6.081, 8.184, 22.849], [6.177, 9.757, 19.262], [9.567, 5.46, 22.652], [7.97, 2.964, 19.23], [9.484, 0.337, 20.508], [9.579, 2.935, 22.849], [2.58, 1.461, 24.235], [1.041, 8.083, 19.379], [4.329, 5.417, 24.607], [2.474, 9.58, 19.048], [7.808, 4.172, 20.99], [9.56, 7.32, 19.284], [9.428, 8.015, 14.473], [4.384, 4.221, 14.768], [9.621, 3.959, 16.305], [5.888, 6.114, 16.15], [1.0, 7.8, 17.408], [0.375, 1.461, 13.308], [0.776, 8.93, 16.069], [9.628, 3.719, 14.419], [0.419, 2.262, 15.924], [8.469, 2.774, 17.184], [4.674, 2.4, 15.288], [8.993, 9.766, 18.711], [6.79, 4.412, 13.509], [1.813, 1.389, 16.648], [6.614, 4.493, 16.876], [2.9, 6.389, 16.056], [8.65, 1.362, 14.756], [6.214, 2.845, 16.018], [4.969, 0.556, 15.079], [4.986, 2.351, 13.424], [6.983, 4.742, 18.626], [4.532, 0.57, 13.268], [3.425, 2.203, 16.515], [4.224, 5.409, 16.092], [7.59, 1.775, 16.037], [1.214, 6.384, 16.268], [8.315, 5.053, 14.079], [8.396, 9.566, 17.09], [0.42, 4.964, 16.758], [4.582, 9.471, 17.25]]}, "structure_after_r2SCAN": {"cell_angstrom": [10.5, 10.5, 30.0], "elements": "Si O O O O O O Si O Si O O Si O Si Si O O O O O O O Si O Si Si Si O Si O O Si O Si O O O Si Si O O O O O O Si Si O O O O O O Si Si O O O O O Si Si O O O O Si O Si O Si O Hf Hf O Hf Hf Hf O O Hf Hf O O Hf Hf O Hf O O O O O O O Hf O Hf Hf O O O Hf O O O O O O Hf O O Hf O O O Hf O O O Hf O O O Hf O Hf O O O O O O O Hf Hf O Hf Hf O O O O Al O Al O O O Al O O O Al O O Al Al O O O O O O Al O Al Al Al Al Al O O", "tags": "000101010101000101100110101010011100000101101001111000110010110010111110122221212221221211212122211112212211221111111222222112211121212112212111111111111111111111111111111111", "positions_angstrom": [[4.192, 7.309, 6.458], [10.113, 2.678, 7.134], [5.676, 0.878, 5.336], [4.512, 4.622, 12.256], [7.445, 2.252, 6.841], [1.704, 10.046, 16.163], [2.158, 2.069, 6.612], [5.562, 9.679, 16.133], [2.629, 6.923, 6.23], [1.549, 0.566, 12.491], [1.363, 6.406, 8.558], [2.486, 5.153, 10.629], [7.486, 5.762, 8.792], [6.693, 7.176, 8.679], [5.198, 10.013, 6.155], [8.25, 0.307, 9.937], [8.448, 8.192, 6.591], [7.902, 5.565, 10.358], [0.995, 9.636, 11.911], [10.499, 6.681, 6.19], [5.989, 3.708, 5.468], [4.046, 3.122, 10.216], [10.436, 5.071, 10.404], [3.377, 1.341, 7.408], [7.03, -0.109, 16.677], [1.363, 6.176, 6.93], [6.862, 7.118, 15.929], [5.959, 2.256, 6.218], [5.628, 9.785, 12.613], [1.162, 3.162, 7.294], [6.44, 9.789, 7.176], [9.115, 5.662, 12.734], [1.299, 4.991, 9.558], [9.252, 10.382, 11.106], [8.837, 1.728, 7.438], [5.156, 6.067, 6.098], [8.263, 9.516, 8.994], [6.666, 4.734, 7.838], [5.213, 7.354, 9.296], [10.056, 1.941, 14.554], [4.788, 8.552, 5.552], [4.274, 0.605, 11.021], [4.857, 5.884, 9.974], [4.737, 2.256, 7.318], [6.733, 0.432, 10.462], [1.644, 3.34, 8.849], [6.424, 5.077, 6.244], [5.523, 10.031, 11.037], [7.5, 7.72, 17.337], [8.071, 4.655, 16.032], [2.828, 0.316, 13.425], [8.926, 6.031, 8.108], [8.643, 1.626, 9.046], [3.774, 10.405, 6.824], [5.252, 3.829, 13.43], [9.301, 6.002, 11.166], [4.245, 7.67, 8.055], [7.83, 5.786, 5.743], [5.207, 8.64, 10.271], [1.404, 4.589, 6.607], [9.315, 8.848, 13.196], [9.957, 9.054, 11.76], [8.938, 6.659, 6.598], [8.978, 0.225, 6.826], [9.761, 7.6, 10.984], [2.813, 1.052, 8.905], [8.008, 6.783, 14.815], [3.25, 1.684, 10.33], [1.969, 1.637, 11.314], [4.019, 4.686, 10.721], [6.025, 8.367, 15.307], [8.029, 9.513, 7.384], [5.744, 6.858, 19.551], [9.581, 1.098, 24.33], [4.333, 8.932, 23.229], [0.834, 7.493, 24.754], [6.082, 1.097, 24.331], [0.718, 2.637, 19.54], [9.581, 6.348, 24.329], [4.254, 9.292, 21.038], [2.583, 7.815, 22.937], [7.83, 8.935, 23.232], [2.582, 6.345, 24.326], [4.423, 4.274, 20.999], [0.828, 5.052, 24.696], [0.832, 3.681, 23.228], [9.581, 5.375, 20.65], [7.827, 5.054, 24.703], [2.443, 0.046, 20.626], [1.997, 1.377, 18.489], [7.833, 2.247, 24.756], [5.966, 1.902, 19.047], [6.082, 2.567, 22.941], [0.906, 6.32, 20.89], [7.833, 7.496, 24.757], [4.331, 7.493, 24.755], [7.83, 3.684, 23.231], [0.515, 7.242, 15.032], [7.681, 7.852, 19.614], [5.862, 0.406, 20.595], [8.026, 9.055, 21.168], [2.582, 2.565, 22.936], [4.33, 2.244, 24.755], [4.365, 8.344, 19.132], [7.827, -0.195, 24.705], [9.57, -0.154, 22.746], [9.644, 1.415, 19.181], [7.779, 6.35, 20.984], [0.834, 2.243, 24.754], [2.577, -0.159, 22.744], [2.575, 5.117, 20.634], [3.966, 1.327, 20.352], [2.983, 6.769, 19.545], [3.95, 2.51, 18.515], [0.87, 3.895, 21.149], [0.678, 9.144, 20.979], [9.499, 9.008, 15.93], [0.832, 8.931, 23.228], [9.58, 7.819, 22.941], [6.077, -0.156, 22.745], [0.828, -0.198, 24.698], [4.332, 3.682, 23.228], [2.578, 5.09, 22.744], [0.834, 1.208, 20.973], [4.712, 4.112, 17.54], [6.082, 6.345, 24.33], [6.076, 5.094, 22.743], [6.236, 5.118, 20.51], [7.739, 1.133, 20.784], [2.484, 3.777, 19.152], [4.332, -0.198, 24.7], [9.67, 3.957, 19.229], [6.083, 7.818, 22.942], [6.176, 9.428, 19.361], [9.569, 5.094, 22.744], [7.964, 2.624, 19.308], [9.476, -0.011, 20.598], [9.581, 2.569, 22.941], [2.582, 1.096, 24.328], [1.047, 7.736, 19.468], [4.331, 5.051, 24.699], [2.482, 9.24, 19.13], [7.804, 3.819, 21.077], [9.56, 6.972, 19.385], [9.416, 7.815, 14.509], [4.384, 4.018, 14.846], [9.578, 3.744, 16.396], [5.86, 5.882, 16.251], [0.961, 7.546, 17.484], [0.398, 1.342, 13.345], [0.746, 8.685, 16.151], [9.615, 3.539, 14.498], [0.434, 2.045, 15.974], [8.486, 2.497, 17.257], [4.684, 2.191, 15.351], [8.987, 9.434, 18.81], [6.768, 4.237, 13.578], [1.814, 1.14, 16.684], [6.591, 4.236, 16.964], [2.874, 6.139, 16.17], [8.669, 1.162, 14.805], [6.218, 2.588, 16.109], [4.982, 0.325, 15.132], [4.982, 2.177, 13.49], [6.982, 4.418, 18.718], [4.536, 0.409, 13.317], [3.428, 1.952, 16.566], [4.2, 5.163, 16.197], [7.599, 1.522, 16.09], [1.184, 6.143, 16.325], [8.305, 4.867, 14.136], [8.377, 9.288, 17.189], [0.373, 4.749, 16.844], [4.609, 9.208, 17.322]]}, "run_times": ["melt and quench of 2 cells with the learned potential PET-MAD, 64 runs (174 atoms): 3,056 to 6,190 s each on 4 vCPUs (AMD EPYC).", "r²SCAN relaxation, 128 runs (174 atoms): 103 to 1,002 s each on 16 vCPUs (AMD EPYC, Intel Xeon).", "HSE06 single point, 4 runs (174 atoms): 357 to 930 s each on 16 vCPUs (AMD EPYC, Intel Xeon)."]}